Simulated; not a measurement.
{"conductor": "Nb (bcc)", "boundary": "Σ17 (334)[1-10] symmetric tilt boundary", "disorientation_deg": 61.9, "series": ["The resistance of grain boundaries in Nb (bcc): symmetric tilt about [1-10]", "The resistance of the Σ17 (334)[1-10] symmetric tilt boundary in cubic conductors"], "method": "Landauer transmission at zero bias between two semi-infinite perfect crystals, from plane-wave PAW DFT in our DFT code, in r²SCAN, PBEsol and LAK (the meta-GGA of Lebeda, Aschebrock and Kümmel), all on one structure. The junction's potential comes from a slab of 85 atoms, with about 15 Å or more of each crystal, k-points that span 38 Å or more, a Gaussian smearing of 0.1 eV and no search for lower electronic states. Each crystal's potential comes from a bulk run of its own. The plane waves fade out smoothly around 330 eV in r²SCAN, 300 eV in PBEsol and 570 eV in LAK. The conductance per area, G, is averaged over the electrons' energies at 300 K, with the atoms at rest, and is summed over 209 inequivalent k-points in r²SCAN, which the program refined. With G₁ and G₂ the perfect crystals' ballistic conductances, the specific resistance is 1/G − (1/G₁ + 1/G₂)/2, a formula that takes the arriving electrons' directions to be randomised. 1 fΩ m² is 10⁻¹⁵ Ω m². In r²SCAN, PBEsol and LAK we left out the program's second self-consistent run, at 300 K and on refined k-points.", "structure_found_by": "The clean boundary is flat, ordered and at 0 K. 2,179 trials on interatomic potentials, ranked by the learned potential PET-MAD, proposed its forms. r²SCAN relaxed the best in a periodic bicrystal, whose boundaries are about 13 Å apart, and this is the lowest that ended soundly, or the simplest that ties with it. It was then set between two perfect crystals at r²SCAN's lattice, which were held at the offset of that bicrystal's grains, and r²SCAN relaxed the 19 Å between them again, in a slab with about 7 Å or more of each.", "tests": "On 15 ordered grain boundaries in 11 conductors, 25 Å of each crystal in the slab changed the resistance by at most 0.5%. Relaxing a region about 10 Å thicker around each of those boundaries changed its resistance by at most 2%. As a second code, SIESTA with TBtrans repeated 200 of our smaller ordered boundaries in PBEsol, on the same structures and by the same formula. Of those, 95 had a guest, and 183 were drawn at random. It gave no result on 2 more. Our DFT code's whole resistance differed from SIESTA's by a median 1.3%, and by at most 20%.", "lab_check": "This method missed its lab check. As a share of what measured polycrystals show for each boundary crossed, which is itself uncertain by up to twofold, the median resistance of clean coincidence boundaries was about 90% in Al, 20% in Cu and 20% in Ni. Against less certain measurements it was about 50% in Au and 80% in Mo. Aluminium's coherent twin resisted 9 times as much as in its one measurement, in each of two programs. Earlier studies by this method missed too, as real boundaries in bulk metals resisted more than the calculated ones.", "doubts": ["Some of these results are doubtful; see the notes after them."], "results": {"r²SCAN": {"specific_resistance_fOhm_m2": 0.518, "conductance_per_fOhm_m2": 0.9511, "perfect_crystal's_ballistic_conductance_per_fOhm_m2": 1.87, "percent_of_channels_reflected": 49.2, "program's_estimate_of_the_k_sum's_error_in_the_conductance_percent": 0.7}, "PBEsol": {"specific_resistance_fOhm_m2": 0.512, "conductance_per_fOhm_m2": 0.9619, "perfect_crystal's_ballistic_conductance_per_fOhm_m2": 1.9, "percent_of_channels_reflected": 49.3, "program's_estimate_of_the_k_sum's_error_in_the_conductance_percent": 0.6}, "LAK": {"specific_resistance_fOhm_m2": 0.524, "conductance_per_fOhm_m2": 0.9386, "perfect_crystal's_ballistic_conductance_per_fOhm_m2": 1.85, "percent_of_channels_reflected": 49.2, "program's_estimate_of_the_k_sum's_error_in_the_conductance_percent": 0.7}}, "range_across_methods_as_percent_of_their_mean": 2.3, "resistivity_that_one_such_boundary_across_a_line_every_10_nm_would_add_uOhm_cm": {"r²SCAN": 5.18, "PBEsol": 5.12, "LAK": 5.24}, "copper_calculated_likewise": {"boundary": "Σ5 (210)[001] symmetric tilt boundary", "specific_resistance_fOhm_m2": {"r²SCAN": 0.142, "PBEsol": 0.14, "LAK": 0.146}, "this_boundary's_over_that": {"r²SCAN": 3.6, "PBEsol": 3.7, "LAK": 3.6}}, "the_boundary": {"about": "In r²SCAN, for the clean boundary in the periodic bicrystal. A bond joins atoms within 3.99 Å. An atom is disturbed if its neighbours lie, as a root mean square, over a tenth of the shortest bond from their places in either grain.", "lattice_constants_A": [3.303, 3.303, 3.303], "energy_J_m2": 1.122, "excess_volume_A3_per_A2": 0.08, "repeat's_area_A2": 31.8, "the_boundary's_plane_is": "no mirror or glide plane", "disturbed_atoms_per_nm2": 31.4, "net_bonds_missing_per_nm2": 0.0, "shortest_distances_A": {"bicrystal": {"Nb–Nb": 2.51}, "bulk": {"Nb–Nb": 2.86}}}, "its_electrons": {"method": "r²SCAN", "percent_reflected_at_0.15_eV_below_the_Fermi_level_at_it_and_0.15_eV_above": [51, 49, 49], "least_and_most_Bader_charge_e": {"between_the_crystals": {"Nb": [-0.21, 0.14]}, "in_the_lower_crystal": {"Nb": -0.01}}}, "structure": {"repeat_in_the_plane_A": [[4.6718, 0.0, 0.0], [2.3359, 6.8102, 0.0]], "lower_crystal": {"fills_the_heights_below_A": 3.589, "vectors_A": [[-4.6718, 0.0, 0.0], [2.3359, -6.8102, 0.0], [0.0, 2.8042, 0.5665]], "atoms_A": [["Nb", 2.336, 5.121, 6.705]]}, "atoms_between_A": [["Nb", 2.336, 4.706, 3.881], ["Nb", 4.672, 0.707, 4.434], ["Nb", 4.672, 3.515, 4.991], ["Nb", 4.672, 6.322, 5.571], ["Nb", 2.336, 2.321, 6.134], ["Nb", 2.336, 5.102, 6.733], ["Nb", 4.672, 1.147, 7.265], ["Nb", 4.672, 3.887, 7.882], ["Nb", 4.672, 6.726, 8.316], ["Nb", 2.336, 2.734, 9.026], ["Nb", 2.336, 5.478, 9.554], ["Nb", 4.672, 1.62, 10.2], ["Nb", 4.672, 4.295, 10.765], ["Nb", 2.336, 0.233, 10.888], ["Nb", 2.336, 3.268, 11.983], ["Nb", 2.336, 6.082, 12.28], ["Nb", 2.336, 0.938, 13.298], ["Nb", 4.672, 5.023, 13.572], ["Nb", 4.672, 2.382, 13.915], ["Nb", 2.336, 6.461, 14.934], ["Nb", 2.336, 3.637, 15.068], ["Nb", 2.336, 0.893, 15.954], ["Nb", 4.672, 4.831, 16.381], ["Nb", 4.672, 2.114, 16.983], ["Nb", 2.336, 6.078, 17.594], ["Nb", 2.336, 3.292, 18.091], ["Nb", 2.336, 0.505, 18.714], ["Nb", 4.672, 4.479, 19.204], ["Nb", 4.672, 1.708, 19.838], ["Nb", 2.336, 5.696, 20.363], ["Nb", 2.336, 2.897, 20.982], ["Nb", 2.336, 0.079, 21.524], ["Nb", 4.672, 4.09, 22.085]], "upper_crystal": {"fills_the_heights_above_A": 22.367, "vectors_A": [[4.6718, 0.0, 0.0], [-2.3359, 6.8102, 0.0], [0.0, -2.8042, 0.5665]], "atoms_A": [["Nb", 4.672, 1.689, 19.818]]}}, "notes_on_the_results": {"doubts": ["In the transmission's longer slab r²SCAN leaves a force of 0.14 eV/Å on a relaxed atom."]}, "run_times": ["r²SCAN relaxation between two leads, in our DFT code (57 atoms): 52 s on 32 vCPUs (Intel Xeon).", "r²SCAN transmission in our DFT code (85 atoms): 542 s on 32 vCPUs (AMD EPYC 9755).", "PBEsol transmission in our DFT code (85 atoms): 279 s on 32 vCPUs (AMD EPYC).", "LAK transmission in our DFT code (85 atoms): 437 s on 32 vCPUs (AMD EPYC)."]}